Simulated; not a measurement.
{"formula": "GdLuCu2Ge2", "space_group": "P3m1", "property": "plasma frequency and Fermi velocity", "method": {"name": "r²SCAN", "program": "The DFT code and BoltzTraP2 26.3.1", "known_error": "In our tests on 28 metals, its plasma frequencies missed the measured ones by 13% in the median and were mostly too high, most of all in the magnets Fe and FeSn, at 1.7 and 2.6 times the measured."}, "notes": ["BoltzTraP2 interpolated the bands from 328 irreducible k-points. The sums over the Fermi surface are at 300 K, without spin–orbit coupling. The plasma frequency is Drude's, unscreened. All electrons are taken to have one mean free path λ, which isn't calculated. Correlations that make electrons heavier are left out.", "These are the figures of the magnetic order that is given, and can change much with that order.", "The remaining notes are on the crystal's structure and ground state.", "r²SCAN can choose the wrong magnetic order in a metal."], "caution": "The crystal's structure or ground state is in some doubt; see the notes after the results.", "structure": {"cell": {"a": 4.21, "c": 7.245}, "sites": [["Gd", "1a", 0, 0, 0], ["Lu", "1a", 0, 0, 0.498], ["Cu", "1b", "1/3", "2/3", 0.2972], ["Cu", "1c", "2/3", "1/3", 0.7571], ["Ge", "1b", "1/3", "2/3", 0.7178], ["Ge", "1c", "2/3", "1/3", 0.2358]], "relaxed_in": "r²SCAN", "starting_structure": "a calculated one from the Open Quantum Materials Database"}, "values": {"plasma_frequency_eV": 2.08, "rms_fermi_velocity_1e5_m_per_s": 4.55, "resistivity_times_mean_free_path_1e-16_ohm_m2": 55.4, "lowest_plasma_frequency_eV": 0.9, "highest_plasma_frequency_eV": 2.47, "resistivity_times_mean_free_path_along_best_axis_1e-16_ohm_m2": 39.7, "resistivity_times_mean_free_path_along_worst_axis_1e-16_ohm_m2": 269}, "ground_state": {"method": "r²SCAN", "program": "dft", "energy_above_hull_meV_per_atom": 0, "magnetic_order": "antiferromagnetic", "kind_of_order_is_decided_in_this_method": false}, "notes_on_the_results": {"notes": ["The plasma frequency is 2.47 eV in the ab plane and 0.90 along c, with a root mean square of 2.08. On their own k-mesh, these sums have 0.15 states per eV and atom at the Fermi level.", "The resistivity times λ is 39.7 × 10⁻¹⁶ Ω m² in the ab plane and 269 along c, with a harmonic mean of 55.4.", "The remaining notes are on the crystal's structure and ground state.", "The magnetic order is undecided, since the lowest states are too close to rank with confidence."]}, "run_times": {"this_property": ["r²SCAN single point with band energies, 5 runs (12 atoms, 588 k-points, spin-polarised): from 39 s (bands at 54 k-points) to 1.9 min (bands at 328 k-points) on 16 vCPUs, summing to 5.4 min.", "BoltzTraP2, band interpolation and Boltzmann transport, 3 runs (12 atoms, 16 bands): from 3 s (54 irreducible k-points) to 6 s (328 irreducible k-points) on 4 vCPUs (AMD EPYC), summing to 13 s.", "Together these used 87 vCPU-minutes."]}}